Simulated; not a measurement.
{"formula": "K2UO2(C2O4)(SO4)·3H2O", "space_group": "P-1", "property": "a calculation that gave no result", "of": {"calculation": "Bader's analysis"}, "method": {"name": "Bader's analysis, for the crystal as relaxed in r²SCAN+U (U = 1 eV on uranium)", "program": "dft"}, "notes": ["The remaining notes are on the crystal's structure and ground state.", "In our tests on UO₂, CeO₂ and CeF₃, the gap in r²SCAN+U was about 1 to 3 eV too narrow (against the measured gaps in Chen and Kaltsoyannis, J. Phys. Chem. C 126, 11426, 2022; Lukens et al., Chemical Science, 2023; and Itoh et al., Journal of Luminescence, 2009).", "With spin–orbit coupling a gap in r²SCAN+U is usually too narrow, so it needn't be nearer the real one than the gap without."], "structure": {"cell": {"a": 5.767, "b": 9.521, "c": 11.844, "alpha": 89.15, "beta": 85.33, "gamma": 82.14}, "sites": [["K", "2i", 0.2067, 0.3519, 0.0729], ["K", "2i", 0.2455, 0.9845, 0.8577], ["U", "2i", 0.2268, 0.7663, 0.3976], ["H", "2i", -0.0152, 0.2323, 0.3079], ["H", "2i", 0.1653, 0.4462, 0.7755], ["H", "2i", 0.1878, 0.1125, 0.2829], ["H", "2i", 0.3483, 0.643, 0.7977], ["H", "2i", 0.372, 0.4388, 0.8529], ["H", "2i", 0.5528, 0.2633, 0.2973], ["C", "2i", 0.0305, 0.5179, 0.5597], ["C", "2i", 0.5003, 0.9601, 0.5566], ["S", "2i", 0.2667, 0.7696, 0.094], ["O", "2i", 0.0292, 0.562, 0.3614], ["O", "2i", 0.0472, 0.13, 0.5636], ["O", "2i", 0.0567, 0.1671, 0.2492], ["O", "2i", 0.0731, 0.8081, 0.0219], ["O", "2i", 0.1341, 0.6245, 0.5679], ["O", "2i", 0.1661, 0.8136, 0.2146], ["O", "2i", 0.212, 0.4851, 0.8439], ["O", "2i", 0.3452, 0.6161, 0.0949], ["O", "2i", 0.4134, 0.8466, 0.5611], ["O", "2i", 0.4116, 0.9849, 0.3641], ["O", "2i", 0.4523, 0.715, 0.7826], ["O", "2i", 0.463, 0.849, 0.0632], ["O", "2i", 0.5013, 0.3396, 0.6387]], "relaxed_in": "r²SCAN+U (U = 1 eV on uranium)", "starting_structure": "a measured one from the Crystallography Open Database"}, "ground_state": {"method": "r²SCAN+U", "program": "dft", "energy_above_hull_meV_per_atom": 33, "magnetic_order": "none"}, "notes_on_the_results": {"notes": ["The DFT code has no result, since this run didn't finish."]}, "run_times": {"this_calculation": ["r²SCAN+U single point with Bader charges, stopped by an error, 3 runs (50 atoms, 72 k-points): 5.1 to 14 min each on 16 vCPUs (Intel Xeon), summing to 24 min."]}}